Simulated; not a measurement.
{"formula": "UO3", "space_group": "Pm-3m", "property": "point defect", "of": {"defect": "Sb on U's site"}, "method": {"name": "r²SCAN supercell at one k-point, searched from several starting structures in PBEsol, corrected for its size, and set against HSE06's band edges", "program": "VASP 6.6.1, with our DFT code for the band edges and the permittivity, and pydefect 0.10.1 for the correction", "known_error": "Twenty-four acceptors' levels were 0.26 eV from measured ones on average, and mostly too deep, and localised holes were up to 0.8 eV too deep; formation energies were 0.5 eV off for Schottky and Frenkel pairs, nearly all in halides, and a like calculation of neutral oxygen vacancies was 0.8 eV off."}, "notes": ["This Sb has no valence electron left to give once the defect's charge is −1, so at +1 the further holes are on the host's atoms. Only the nearest neighbours are listed, so longer bonds may be left out. HSE06 often makes so wide a gap too narrow, by a few tenths of an eV or, in the widest, by over 2 eV, so levels may lie further from one edge or both than is given, and one just inside the true gap may be missed. The edges' error also passes into the formation energies of charged states, and of those with a shallow or localised carrier.", "The remaining notes are on the crystal's structure and ground state.", "A real form can lie above another if it is made at high pressure or temperature. DFT can also misrank two forms, as r²SCAN puts rutile above anatase, and hcp Co above bcc.", "Where empty 5f levels set the gap, that in r²SCAN can be far narrower than a hybrid functional's, and we haven't tested it against measurement.", "With spin–orbit coupling a gap in r²SCAN is usually too narrow, so it needn't be nearer the real one than the gap without."], "caution": "Some of these results are doubtful; see the notes after them.", "values": {"host_band_gap_eV": 3.24, "stable_charges": null, "transition_levels": [{"charges": "0/-1", "above_valence_band_eV": null, "below_conduction_band_eV": null}], "formation_energy_with_fermi_level_at_valence_band_top_eV": {"0": null, "-1": 2.86}, "formation_energy_with_fermi_level_in_mid_gap_eV": 1.24, "growth_for_these_energies": {"chemical_potentials_from_elements_at_0_K_eV": {"Sb": -3.27, "U": -10.44}, "in_equilibrium_with": ["solid U₃O₈", "solid USbO₅ from the Materials Project"]}, "unpaired_electrons": {"0": 1, "-1": 0}}, "structure": {"cell": {"a": 4.14}, "sites": [["U", "1a", 0, 0, 0], ["O", "3d", 0.5, 0, 0]], "relaxed_in": "r²SCAN", "starting_structure": "a measured one from the Crystallography Open Database"}, "ground_state": {"method": "r²SCAN", "program": "our DFT code", "energy_above_hull_meV_per_atom": 19, "magnetic_order": "none"}, "notes_on_the_results": {"notes": ["The perfect crystal gains by a distortion that a defect or a carrier set off in another calculation, so it is probably unstable at 0 K, and these numbers are for the undistorted form.", "Charges from +3 to −1 were calculated, in a supercell of 48 atoms whose images lie 10.1 Å apart. There, at one mean-value k-point, away from Γ, VASP relaxed 14 defect structures with PBEsol, and then, with r²SCAN, the best at each charge that the defect held. A relaxation stops, often at its first step in the second functional, once it is predicted to gain under 4 meV more in the first or 8 meV in the second, and that gain is counted. One that runs out of steps may have up to 50 meV left. The size correction (after Kumagai and Oba) uses a static permittivity of 23.", "Aligned by the mean electrostatic potential, HSE06's valence-band top lies 0.70 eV below r²SCAN's, and its conduction-band bottom 0.68 eV above r²SCAN's, whose gap is 1.86 eV with the supercell's settings. These values leave out spin–orbit coupling, which narrows the ground state's gap by 0.84 eV. Unless it is said below, a deep level stays put while those edges move, so its depth changes by that edge's shift.", "At a charge of −1, it has 6 O at 2.00 Å, where U had 6 O at 2.07 Å. At a charge of +1, it has 6 O at 1.90 to 2.04 Å, where U had 6 O at 2.07 Å, and 2 O atoms have moved 0.7 Å off their sites, and two O have formed a bond of 1.53 Å. At a charge of +2, with one unpaired electron and 90% of the atoms' spin on two O, it has 6 O at 1.87 to 2.20 Å, where U had 6 O at 2.07 Å, and lies 0.4 Å off the site, and 2 O atoms have moved 0.8 to 0.9 Å off their sites, and two O have formed a bond of 1.35 Å.", "By these energies the crystal can't form from O₂ at 1000 K and 1 bar (−1.10 eV for O), so the growth that needs the least of that gas is taken, whether or not it is the best.", "The following capture's numbers are only for information, and aren't settled, since the energy of one of its two charges isn't. At a charge of 0 the defect can capture an electron from the conduction-band bottom, which frees 2.69 eV. The atoms then move, by 3.7 amu^½ Å in mass-weighted distance, and give 0.49 eV to phonons, so the emission peaks at 2.20 eV. Of that relaxation, 0.18 eV is the correction for the cell's size, mostly for the ions' polarisation beyond it. The motion and its forces are only those within the cell. By the forces that set off that motion, the phonons' mean energy is 76 meV, and so the Huang–Rhys factor is 6.4. That makes the band 0.45 eV wide at half its height in the cold, and 0.48 eV at 300 K. The two states' parabolas cross 2.5 eV up, which is the classical barrier to capture without light. Any error in HSE06's gap passes into these energies. This capture is at the level (0/−1), 0.55 eV above the valence-band top and 2.69 eV below the conduction-band bottom. That isn't among the levels above, since the state at a charge of 0 misses being stable by 0.13 eV where it comes nearest. In that state the hole traps itself. 69% of its orbital is on one O. The O's bond to Sb, of 2.00 Å, shortens by 0.02 Å, and its bond to U, of 2.05 Å, lengthens by 0.22 Å. Farther out, two O at 4.15 to 5.87 Å move most, by 0.19 to 0.22 Å.", "Much of the conduction-band bottom lies on U, whose 5f levels r²SCAN misplaces, so the defect's levels are less sure than usual.", "At a charge of +2 the last hole lies on the host, is repelled by the defect, and is bound by less than the valence-band top moves from r²SCAN to HSE06, so that charge isn't counted. At a charge of +1, but for the move of the valence-band top to HSE06's, holes are bound hardly more deeply than in the perfect crystal, if at all, and may lie on the host. So that charge isn't counted. The charge 0 misses being stable by 0.12 eV. But its hole is taken to move with the valence-band top from r²SCAN to HSE06, which adds 0.70 eV, while those at +1 aren't, in much the same structure. So it may be stable, and its energy and levels aren't settled. Whether a charge more positive than 0 is stable isn't known, since that turns on an energy that this method can't give.", "These numbers aren't settled, and are only for information. The charges that came out stable are +2, +1 and −1. With the Fermi level at the valence-band top, the formation energy came out at 0.86 eV at a charge of +2, 1.51 eV at +1 and 2.31 eV at 0. A localised carrier's energy is from an orbital of the distorted cell without it, and moves with its band edge from r²SCAN to HSE06. Counted from the valence-band top, the runs put the level (+2/+1) at 0.65 eV and the level (+1/−1) at 0.68 eV.", "With the Fermi level less than 0.38 eV below the conduction-band bottom its energy is below zero, so it would form until it had pushed the Fermi level back.", "The remaining notes are on the crystal's structure and ground state.", "The crystal lies 19 meV per atom above another structure of this formula, one from our own calculations in space group I4/mmm."]}, "run_times": {"this_property": ["Our DFT code, r²SCAN single point (4 atoms, 128 k-points): 2 s on 4 vCPUs (AMD EPYC).", "Our DFT code, HSE06 single point (4 atoms, 128 k-points): 5 s on 16 vCPUs (Intel Xeon).", "Our DFT code, r²SCAN single point with band energies (4 atoms, 256 k-points, bands at 4 k-points): 6 s on 4 vCPUs (Intel Xeon).", "Our DFT code, r²SCAN DFPT Γ-point phonons, permittivity and Born charges with their ground state (4 atoms, 256 k-points, 256-point k-mesh for the field's response in a reduced basis, 800-point k-mesh for the sum of the electric susceptibility): 91 s on 4 vCPUs (Intel Xeon).", "pydefect, finite-size charge corrections, 21 runs: 1 to 3 s each on 4 vCPUs (AMD EPYC), summing to 41 s.", "Its runs, timed or not, include those on the perfect crystal, and any on an element, but not those behind its hull of competing phases."]}}